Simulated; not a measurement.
{"film": "amorphous In–Ga oxide (In:Ga = 3:1)", "defect": "one added Cl", "method": "Plane-wave PAW DFT in our DFT code, at the one k-point (¼, ¼, ¼) and at the film's own fixed lattice. r²SCAN found the structures, with the middle of a smooth cutoff at 330 eV in the searches and then at 540 eV. HSE06, DD-PBE0 and HISS are single points at those structures, at 510 eV. DD-PBE0 has 1/ε∞ = 0.255 of exact exchange, by the film's calculated ε∞, and HISS is a double range-separated hybrid. An even number of electrons was relaxed without spin, and then tested for a lower magnetic state in r²SCAN, but not in the hybrids. \"HSE06, relaxed\" is no single point, but has each structure converged again in HSE06. At each charge DFT relaxed starting structures about the site. Where a first round of those gave a form of the wanted sort, with an even number of electrons, a learned potential proposed more. The lowest form of that sort was taken, which needn't be the lowest in the cell. Where hops were searched, it then settled, step by step, into any lower minimum that it reaches with its charge kept, either over less than 0.2 eV or, if that minimum is no hop away, by a way no higher than its lowest hop. The film wasn't annealed about it. Only the ion Cl⁻ was searched, between the film's atoms or in the place of an O that it pushes out. The first starts lay within about 3.5 Å of the chosen O, and were followed wherever they relaxed to. A hop moves the defect by over 1.5 Å, or changes which anions are bonded to each other. It keeps its charge all the way, and in r²SCAN has a barrier back of at least 0.15 eV. Ways on which the charge leaves for a band weren't aimed at, and don't count. A move of under 2.5 Å counts only if the ion both loses a metal and gains one. Changing places with an O was hardly searched. A hop may only cross the void that it's in, and leaving that can take several times as much, so the lowest doesn't show how mobile it is. A hop's barrier is r²SCAN's highest saddle over the start, with no zero-point energy or correction for images. Where it has several, those within 0.1 eV of that one were tested too, and some lower ones, as where its prefactor is large. Its rate adds the waiting time over any of them that lengthens the wait by a quarter or more in some method. An untested one may still be the slowest. A rate is along that one way, and counts no time in any minimum but the start. A hop's end may fall further. A single hop may be undone, so these aren't the activation energies of diffusion. Rates are from harmonic transition-state theory with quantum modes and no thermal expansion, times Skodje and Truhlar's tunnelling factor for a parabolic barrier. A prefactor is one saddle's rate divided by exp(−barrier/kT), so it includes the zero-point energy, which the barrier leaves out. Every method's rate has r²SCAN's prefactor, in which any other mode within 15 cm⁻¹ of zero counts as 15. A hop is a site's lowest of its sort in r²SCAN, even where the defect would sooner ionise. A site has no value where none of that sort was converged, and may have none where its search suggests a lower one, so those that have one needn't be typical. Nor has it one in a method in which the hop is shallow, with a filled level at its start or a counted saddle over the conduction edge or within 0.3 eV of it. Of a site's hops that end with the same sort of bonds among anions, only the lowest counts, and none does where a lower way was left unjoined. Two sites that lead to one form and hop count once. Each quantity is over the sites that have it in all the methods shown, if there are at least four, and a method that lacks over a fifth of its sites isn't shown. Any groups are by the metals about the defect's anion at the start.", "film's_making": "The film is modelled by 8 cubic, periodic and stoichiometric cells of 180 atoms, with no surface and no hydrogen of their own. A learned potential cooled each from a melt, at 10 K/ps from 1,900 to 700 K, at no pressure. r²SCAN relaxed the cells to zero pressure, though a cube keeps a shear stress of about 1 GPa, and aged them: it put a vacancy (neutral, and +2) or a proton at each O, or a hydride beside each metal atom, relaxed, undid that and relaxed again, and kept any form that was over 0.04 eV lower with no O–O or metal–metal bond. A wider search can still find lower ones. A sputtered or ALD film isn't made so, and its structure may differ.", "known_errors": {"hops": "At 14 sites of seven such defects in two compositions, r²SCAN's search was repeated with about twice the starts and paths. Two, of F and Cl in an O's place, found lower starts and hadn't ended. Of the others' 14 lowest barriers, eight stayed within 0.05 eV, and six fell, by 3 to 23%, so a lower hop is often missed. Converged again in cells four times as large, in r²SCAN at the lower cutoff, 13 barriers moved by 0.06 eV (root mean square; 4% of their mean), and one of them by about 20%. Another, which moves 26 atoms, didn't converge there. At the same structures, 94 r²SCAN barriers, none of them O₂'s, differed in VASP by 0.05 eV (root mean square; 4% of their mean), and the oxide ion's by 9%. Against the RPA at the same structures, 131 barriers of F, Cl, N₂ and the oxide ion differed by 8% in r²SCAN, 4% in HSE06, 5% in DD-PBE0 and 14% in HISS (root mean squares, over their mean of 1.3 eV). These defects' prefactors weren't tested, and nor was the harmonic approximation."}, "lab_check": {"hops": "We know of no measured barrier or rate that is surely this defect's, so these values are unchecked."}, "density_g/cm³": 6.51, "sites": "8 in 8 cells, each an O that was chosen at random, apart from its cell's others", "of_which_are_in_a_lower_form_of_their_cell,_to_which_the_defect_led,_and_needn't_be_typical": 1, "sites_at_which_a_hop_was_found,_by_charge": {"−1": 8}, "the barrier of the lowest hop found at charge −1 (Cl moves to another place), in eV": {"sites": 7, "mean": {"r²SCAN": 1.3, "HSE06": 1.33, "DD-PBE0": 1.34, "HISS": 1.47, "HSE06, relaxed": 1.33}, "standard_deviation": {"r²SCAN": 0.68, "HSE06": 0.76, "DD-PBE0": 0.76, "HISS": 0.95, "HSE06, relaxed": 0.74}, "least": {"r²SCAN": 0.46, "HSE06": 0.39, "DD-PBE0": 0.4, "HISS": 0.39, "HSE06, relaxed": 0.42}, "most": {"r²SCAN": 2.47, "HSE06": 2.79, "DD-PBE0": 2.82, "HISS": 3.4, "HSE06, relaxed": 2.77}}, "log10 of the rate per second of the lowest hop found at charge −1 (Cl moves to another place), at 100 °C": {"sites": 7, "mean": {"r²SCAN": -4.4, "HSE06": -5.0, "DD-PBE0": -5.1, "HISS": -7.0, "HSE06, relaxed": -4.9}, "standard_deviation": {"r²SCAN": 8.1, "HSE06": 9.1, "DD-PBE0": 9.2, "HISS": 11.6, "HSE06, relaxed": 8.8}}, "log10 of the rate per second of the lowest hop found at charge −1 (Cl moves to another place), at 250 °C": {"sites": 7, "mean": {"r²SCAN": 0.5, "HSE06": 0.1, "DD-PBE0": 0.0, "HISS": -1.4, "HSE06, relaxed": 0.1}, "standard_deviation": {"r²SCAN": 5.6, "HSE06": 6.2, "DD-PBE0": 6.3, "HISS": 8.0, "HSE06, relaxed": 6.1}}, "log10 of the rate per second of the lowest hop found at charge −1 (Cl moves to another place), at 400 °C": {"sites": 7, "mean": {"r²SCAN": 3.3, "HSE06": 2.9, "DD-PBE0": 2.9, "HISS": 1.8, "HSE06, relaxed": 3.0}, "standard_deviation": {"r²SCAN": 4.2, "HSE06": 4.7, "DD-PBE0": 4.7, "HISS": 6.0, "HSE06, relaxed": 4.6}}}